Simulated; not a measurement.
{"formula": "SrCa(O2)2", "space_group": "C2", "property": "infrared spectrum", "method": {"name": "r²SCAN, from the harmonic vibrations at Γ and the Born charges", "program": "dft", "known_error": "In our tests of r²SCAN on 200 measured infrared and Raman lines of 41 crystals, half of the frequencies were within 1.6% and nine in ten within 7%, soft ones worst, but no intensity was compared with a measurement."}, "notes": ["By symmetry, the optical modes are 7A + 8B, seen in both Raman and infrared spectra.", "Only a few kinds of bond are examined in naming a mode's motion, so it may also stretch others.", "The lines are at their harmonic, transverse frequencies. Stability away from Γ wasn't calculated. Intensities are areas, averaged over directions and for a mole of the formula as it's written. A relative one has the largest as 100. Brackets give the direction of the field that is absorbed. Only the main shares of the kinetic energy are given.", "The remaining notes are on the crystal's structure and ground state.", "The gap in r²SCAN is typically 20 to 30% too narrow, by our tests."], "caution": "Some of these results are doubtful; see the notes after them.", "structure": {"cell": {"a": 7.008, "b": 3.729, "c": 7.229, "beta": 118.41}, "sites": [["Sr", "2a", 0, 0, 0], ["Ca", "2b", 0, 0.2978, 0.5], ["O", "4c", 0.2298, -0.0021, 0.8198], ["O", "4c", 0.2502, 0.7995, 0.6507]], "relaxed_in": "r²SCAN", "starting_structure": "a calculated one from the Open Quantum Materials Database"}, "values": {"infrared_active_lines": 15, "strongest_line_cm-1": 248, "its_intensity_km_per_mol": 426, "total_intensity_km_per_mol": 1747, "highest_polar_longitudinal_frequency_cm-1": 886, "lines": [{"frequency_cm-1": 132, "symmetry": "B (⊥ b)", "relative_intensity": 0, "raman_active": true, "kinetic_energy": "Ca 46%, Sr 33%, O 21%"}, {"frequency_cm-1": 141, "symmetry": "A (∥ b)", "relative_intensity": 0, "raman_active": true, "kinetic_energy": "Ca 46%, Sr 42%"}, {"frequency_cm-1": 222, "symmetry": "B (⊥ b)", "relative_intensity": 66, "raman_active": true, "kinetic_energy": "O 66%, Sr 34%", "motion": "shifts O₂ groups"}, {"frequency_cm-1": 243, "symmetry": "B (⊥ b)", "relative_intensity": 14, "raman_active": true, "kinetic_energy": "O 83%"}, {"frequency_cm-1": 248, "symmetry": "A (∥ b)", "relative_intensity": 100, "raman_active": true, "kinetic_energy": "O 69%, Ca 22%", "motion": "shifts O₂ groups"}, {"frequency_cm-1": 252, "symmetry": "B (⊥ b)", "relative_intensity": 88, "raman_active": true, "kinetic_energy": "O 54%, Ca 38%"}, {"frequency_cm-1": 263, "symmetry": "A (∥ b)", "relative_intensity": 5, "raman_active": true, "kinetic_energy": "O 97%", "motion": "shifts O₂ groups"}, {"frequency_cm-1": 272, "symmetry": "B (⊥ b)", "relative_intensity": 28, "raman_active": true, "kinetic_energy": "O 79%, Sr 19%"}, {"frequency_cm-1": 302, "symmetry": "A (∥ b)", "relative_intensity": 0, "raman_active": true, "kinetic_energy": "O 93%", "motion": "turns O₂ groups"}, {"frequency_cm-1": 309, "symmetry": "B (⊥ b)", "relative_intensity": 47, "raman_active": true, "kinetic_energy": "Ca 50%, O 47%"}, {"frequency_cm-1": 339, "symmetry": "B (⊥ b)", "relative_intensity": 28, "raman_active": true, "kinetic_energy": "O 84%, Ca 15%", "motion": "turns O₂ groups"}, {"frequency_cm-1": 339, "symmetry": "A (∥ b)", "relative_intensity": 2, "raman_active": true, "kinetic_energy": "O 100%", "motion": "turns O₂ groups"}, {"frequency_cm-1": 355, "symmetry": "A (∥ b)", "relative_intensity": 28, "raman_active": true, "kinetic_energy": "O 95%", "motion": "shifts O₂ groups"}, {"frequency_cm-1": 863, "symmetry": "B (⊥ b)", "relative_intensity": 2, "raman_active": true, "kinetic_energy": "O 100%", "motion": "stretches O–O"}, {"frequency_cm-1": 885, "symmetry": "A (∥ b)", "relative_intensity": 0, "raman_active": true, "kinetic_energy": "O 100%", "motion": "stretches O–O"}]}, "ground_state": {"method": "r²SCAN", "program": "dft", "energy_above_hull_meV_per_atom": 18, "magnetic_order": "none"}, "notes_on_the_results": {"notes": ["The second strongest line, at 252 cm⁻¹, is 88% as strong as the strongest, so a small error could make them change places.", "The Born charges, as means over directions and each element's atoms, are 2.49 for Sr, 2.41 for Ca and −1.22 for O. A line's dipole needn't follow from the mean Born charges, since their principal values run from −1.43 to −0.90 for O."]}, "run_times": {"this_property": ["r²SCAN DFPT Γ-point phonons, permittivity and Born charges with their ground state (6 atoms, 120 k-points, further k-points of its own for the field's response): 28 s on 4 vCPUs (Intel Xeon Platinum 8488C)."]}}